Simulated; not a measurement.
{"formula": "CaAu2Ge2", "space_group": "I4/mmm", "property": "relaxed structure and formation energy", "method": {"name": "r²SCAN", "program": "our DFT code", "known_error": "On alloys and other crystals with few anions or none in our tests, it missed measured formation enthalpies by 0.05 eV per atom and volumes by 1.5% on average. Its competing phases and elements may have used any of our builds. Put on one zero, their energies agreed within 0.13 meV per atom in nine of ten, but about one magnetic run in fifty ended in another state."}, "notes": ["A learned potential took the relaxation's first steps, and DFT finished it. No distortion of lower symmetry was looked for, except any that an order of spins or orbitals brings, so the crystal may be unstable against one.", "The values with spin–orbit coupling rest on a further run, with no atom moved. All the others leave it out. In our tests on six compounds, our DFT code and VASP differed by 0.01 eV per atom on average in the coupling's effect on the formation energy.", "The hull is built from a list of measured and predicted phases of these elements, in the same method. Most of those were relaxed by a learned potential and then loosely by DFT, which in a few left the potential's cell as it was.", "In our tests the cohesive energies of 22 transition metals missed by 0.4 eV per atom on average, and a compound carries its elements' errors in proportion.", "The states at the Fermi level are averaged over about 0.1 eV.", "The formation energy is relative to fcc Ca, fcc Au and diamond Ge.", "Our list of phases has no other structure of this formula, so none was compared."], "values": {"formation_energy_eV_per_atom": -0.457, "energy_above_hull_meV_per_atom": 39, "cohesive_energy_eV_per_atom": 3.79, "band_gap_eV": 0.0, "states_at_fermi_level_per_eV_per_atom": 0.28, "unenhanced_sommerfeld_coefficient_mJ_per_K2_per_mol_of_atoms": 0.65, "density_g_per_cm3": 9.41, "volume_Å3_per_atom": 20.45, "magnetic_order": "none", "formation_energy_with_spin_orbit_eV_per_atom": -0.467, "band_gap_with_spin_orbit_eV": 0.0, "states_at_fermi_level_with_spin_orbit_per_eV_per_atom": 0.28, "dimensions_of_bonding": 3, "is_polar": false, "nearest_neighbours_Å": {"Ge–Ge": 2.43, "Au–Ge": 2.61, "Ca–Ge": 3.37}, "neighbours": {"Ca": "8 Ge at 3.37 Å and 8 Au at 3.41 Å [2 more Ge at 3.95 Å]", "Au": "4 Ge at 2.61 Å, 4 Au at 3.15 Å and 4 Ca at 3.41 Å", "Ge": "1 Ge at 2.43 Å, 4 Au at 2.61 Å and 4 Ca at 3.37 Å [1 more Ca at 3.95 Å]"}, "lowest_mixture_of_other_formulas": [{"formula": "Ca3Au9Ge2", "space_group": "Pnnm", "share_of_atoms": 0.467, "formation_energy_eV_per_atom": -0.557, "structure_is_from": "the Materials Project"}, {"formula": "CaAuGe", "space_group": "Pnma", "share_of_atoms": 0.3, "formation_energy_eV_per_atom": -0.788, "structure_is_from": "the Materials Project"}, {"formula": "Ge", "share_of_atoms": 0.233}], "energy_above_that_mixture_meV_per_atom": 39}, "measured": ["Measured at an unlisted temperature: a = 4.430 Å and c = 10.230 Å (Zeitschrift für Naturforschung B 27, 864, 1972; COD 7209401). The relaxed volume is 1.9% larger. In the measured cell, the relaxed fractional coordinates put every atom within 0.04 Å of its measured place.", "Measured: density 9.58 g/cm³ (ThCr2Si2 type, X-ray density, X-ray diffraction).", "Measured: volume 20.08 Å³/atom (diffraction)."], "structure": {"cell": {"a": 4.451, "c": 10.326}, "sites": [["Ca", "2a", 0, 0, 0], ["Au", "4d", 0, 0.5, 0.25], ["Ge", "4e", 0, 0, 0.3822]], "relaxed_in": "r²SCAN", "before_relaxation": {"source": "a calculated one from the Alexandria database", "space_group": "C2/m", "cell": {"a": 6.274, "b": 6.673, "c": 5.951, "beta": 121.54}, "sites": [["Ca", "2a", 0, 0, 0], ["Au", "4h", 0, 0.2242, 0.5], ["Ge", "4i", 0.4065, 0, 0.757]]}}, "notes_on_the_results": {"notes": ["The crystal's relaxation began in space group C2/m with 5 atoms in the primitive cell, and ended within 0.03 Å of the higher symmetry of space group I4/mmm.", "The relaxed crystal is itself among the listed phases, one from the Materials Project, and the Materials Project or the COD lists a sample in its space group.", "No lower state came from starting with parallel spins."]}, "run_times": {"relaxation_and_ground_state": ["The learned potential PET-MAD, first guess at the structure, which DFT may not use (5 atoms): 12 s on 4 vCPUs (AMD EPYC).", "Our DFT code, r²SCAN single point, 4 runs (5 atoms): from 8 s (100 k-points, spin-polarised) to 12 s (360 k-points, spin-polarised, light settings) on 4 vCPUs (AMD EPYC), summing to 39 s.", "Our DFT code, r²SCAN relaxation, 3 runs (5 atoms): from 10 s (360 k-points, 6 steps) to 14 s (864 k-points, 6 steps) on 16 vCPUs (AMD EPYC), summing to 38 s.", "Our DFT code, r²SCAN single point with band energies (5 atoms, 567 k-points, bands at 578 k-points): 9 s on 16 vCPUs (AMD EPYC).", "Our DFT code, r²SCAN single point with density of states (5 atoms, 180 k-points, 1,440-point k-mesh for the density of states): 13 s on 4 vCPUs (AMD EPYC).", "Our DFT code, r²SCAN+SOC single point with density of states (5 atoms, 180 k-points, 1,440-point k-mesh for the density of states): 18 s on 16 vCPUs (AMD EPYC).", "Together these used 22 vCPU-minutes."]}}